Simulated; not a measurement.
{"formula": "Ni2GeSi", "space_group": "Pmc2_1", "property": "phonon spectrum", "method": {"name": "harmonic phonons by finite displacements in r²SCAN", "program": "The DFT code for the forces and phonopy 4.13 for the interpolation, with our own scripts for the force constants and sums", "known_error": "In our tests on crystals that r²SCAN makes metals without moments, the entropy at 298 K was typically 2% from the measured one and at worst 13% too low (13 crystals), the highest optical frequency at Γ, without any longitudinal shift, typically 4% and at worst 14% (14), and the zone's boundary wasn't tested."}, "notes": ["The force constants are from frozen waves at 10 distinct wavevectors, on a superlattice that is at least 11 Å across.", "The electrons are smeared by 0.15 eV, which weakens any anomaly that comes from the Fermi surface.", "The sums over the modes are given whether or not the crystal survives to each temperature, and leave out anharmonicity, thermal expansion and the electrons' part.", "The k-points can move a metal's low modes far: in our tests a denser mesh raised one by half in one metal, and made a large imaginary one real in another.", "An instability that the Fermi surface causes between the calculated wavevectors could be missed, as could a weak one to a uniform strain.", "The Debye temperature is that of a Debye spectrum with the same mean frequency, and can lie far from the usual one, which rests on the sound waves.", "The dispersion's lines are in the reciprocal axes of the conventional cell, and run from Γ up to the wave that doubles the primitive cell. A point with * is interpolated, which is least sure for the lowest branches, and can make a real mode imaginary.", "Wavevectors q are in the reciprocal axes of the conventional cell."], "values": {"has_imaginary_modes": false, "highest_frequency_cm-1": 382, "optical_frequencies_at_gamma_cm-1": [129, 159, 162, 167, 172, 175, 198, 203, 216, 218, 241, 254, 263, 266, 282, 286, 294, 302, 310, 360, 382], "frequencies_at_zone_boundary_cm-1": {"q = (0, 1/2, 0)": [82, 101, 108, 112, 141, 147, 162, 169, 179, 190, 199, 216, 220, 232, 264, 264, 268, 278, 291, 293, 304, 312, 366, 382], "q = (0, 1/2, 1/2)": [101, 101, 127, 127, 138, 138, 141, 141, 205, 205, 216, 216, 231, 231, 245, 245, 265, 265, 294, 294, 303, 303, 372, 372], "q = (1/2, 1/2, 0)": [106, 115, 118, 128, 160, 166, 169, 183, 184, 193, 194, 211, 213, 220, 237, 262, 284, 287, 289, 291, 335, 359, 360, 363], "q = (1/2, 0, 1/2)": [110, 110, 120, 120, 156, 156, 164, 164, 196, 196, 196, 196, 216, 216, 236, 236, 284, 284, 289, 289, 342, 342, 357, 357], "q = (0, 0, 1/2)": [114, 114, 115, 115, 150, 150, 150, 150, 176, 176, 204, 204, 240, 240, 244, 244, 264, 264, 293, 293, 303, 303, 369, 369], "q = (1/2, 1/2, 1/2)": [120, 120, 127, 127, 143, 143, 166, 166, 180, 180, 181, 181, 236, 236, 238, 238, 284, 284, 287, 287, 344, 344, 358, 358], "q = (1/2, 0, 0)": [120, 129, 132, 149, 150, 152, 156, 173, 187, 190, 192, 193, 230, 238, 247, 254, 262, 278, 288, 302, 333, 352, 356, 363]}, "dispersion_cm-1": {"(ζ, 0, 0)": {"ζ = 0": [0, 0, 0, 129, 159, 162, 167, 172, 175, 198, 203, 216, 218, 241, 254, 263, 266, 282, 286, 294, 302, 310, 360, 382], "ζ = 1/8*": [45, 54, 66, 127, 152, 159, 160, 175, 177, 190, 203, 216, 218, 235, 257, 263, 268, 279, 284, 298, 306, 317, 361, 379], "ζ = 1/4*": [85, 100, 116, 129, 138, 146, 159, 172, 183, 183, 203, 214, 214, 225, 260, 265, 269, 276, 279, 299, 319, 333, 361, 371], "ζ = 3/8*": [114, 127, 128, 136, 143, 148, 163, 171, 182, 185, 201, 201, 219, 231, 254, 260, 265, 278, 284, 301, 329, 347, 359, 365], "ζ = 1/2": [120, 129, 132, 149, 150, 152, 156, 173, 187, 190, 192, 193, 230, 238, 247, 254, 262, 278, 288, 302, 333, 352, 356, 363]}, "(0, ζ, 0)": {"ζ = 0": [0, 0, 0, 129, 159, 162, 167, 172, 175, 198, 203, 216, 218, 241, 254, 263, 266, 282, 286, 294, 302, 310, 360, 382], "ζ = 1/8*": [25, 30, 41, 127, 159, 161, 165, 172, 175, 196, 207, 216, 217, 238, 256, 263, 267, 281, 287, 294, 303, 310, 361, 382], "ζ = 1/4*": [49, 59, 80, 120, 151, 160, 163, 171, 177, 195, 204, 216, 218, 233, 260, 263, 268, 280, 288, 294, 303, 311, 364, 382], "ζ = 3/8*": [70, 86, 110, 112, 136, 159, 162, 170, 180, 192, 199, 216, 220, 231, 263, 263, 268, 279, 290, 293, 304, 311, 365, 381], "ζ = 1/2": [82, 101, 108, 112, 141, 147, 162, 169, 179, 190, 199, 216, 220, 232, 264, 264, 268, 278, 291, 293, 304, 312, 366, 382]}, "(0, 0, ζ)": {"ζ = 0": [0, 0, 0, 129, 159, 162, 167, 172, 175, 198, 203, 216, 218, 241, 254, 263, 266, 282, 286, 294, 302, 310, 360, 382], "ζ = 1/8*": [32, 33, 46, 131, 156, 159, 165, 170, 174, 198, 199, 219, 223, 239, 251, 262, 267, 278, 286, 295, 302, 309, 361, 381], "ζ = 1/4*": [63, 64, 89, 135, 146, 150, 160, 165, 169, 194, 199, 227, 230, 232, 247, 258, 268, 271, 287, 297, 300, 308, 363, 378], "ζ = 3/8*": [91, 92, 127, 133, 136, 142, 155, 158, 165, 194, 196, 216, 236, 236, 244, 252, 264, 266, 289, 297, 300, 306, 365, 373], "ζ = 1/2": [114, 114, 115, 115, 150, 150, 150, 150, 176, 176, 204, 204, 240, 240, 244, 244, 264, 264, 293, 293, 303, 303, 369, 369]}}, "density_of_states": {"bin_width_cm-1": 20, "percent_of_modes": [0, 0, 1, 1, 3, 6, 7, 9, 8, 9, 7, 8, 6, 8, 10, 3, 3, 3, 7, 0]}, "mean_frequency_cm-1": 221, "mean_frequency_by_element_cm-1": {"Ni": 201, "Ge": 191, "Si": 289}, "debye_temperature_of_the_mean_frequency_K": 424, "widest_gap_cm-1": 0, "zero_point_energy_meV_per_atom": 41.1, "vibrational_free_energy_meV_per_atom": {"50 K": 41, "100 K": 39, "200 K": 26, "298 K": 3, "600 K": -108, "1000 K": -315}, "vibrational_entropy_J_per_K_mol_atoms": {"50 K": 1.4, "100 K": 6.6, "200 K": 18.0, "298 K": 26.5, "600 K": 43.0, "1000 K": 55.6}, "isochoric_heat_capacity_J_per_K_mol_atoms": {"50 K": 3.8, "100 K": 12.1, "200 K": 20.0, "298 K": 22.5, "600 K": 24.3, "1000 K": 24.7}, "isochoric_specific_heat_at_298_K_J_per_g_K": 0.413, "mean_on_site_force_constant_N_per_m": {"Ni": 156, "Ge": 177, "Si": 148}, "rms_displacement_along_one_axis_at_298_K_Å": {"Ni": 0.071, "Ge": 0.069, "Si": 0.074}, "rms_displacement_along_one_axis_at_0_K_Å": {"Ni": 0.04, "Ge": 0.038, "Si": 0.049}, "rms_displacement_by_axis_at_298_K_Å": {"Ni": {"a": 0.078, "b": 0.068, "c": 0.067}, "Ge": {"a": 0.069, "b": 0.069, "c": 0.068}, "Si": {"a": 0.072, "b": 0.077, "c": 0.074}}}, "structure": {"cell": {"a": 3.388, "b": 5.701, "c": 5.218}, "sites": [["Ni", "2a", 0, 0.057, 0], ["Ni", "2b", 0.5, 0.4369, 0.0117], ["Ge", "2a", 0, 0.3334, 0.3251], ["Si", "2b", 0.5, 0.1645, 0.6952]], "relaxed_in": "r²SCAN", "starting_structure": "a calculated one from the Open Quantum Materials Database"}, "ground_state": {"method": "r²SCAN", "program": "dft", "energy_above_hull_meV_per_atom": 47, "magnetic_order": "none"}, "notes_on_the_results": {"notes": ["The zone's boundary is listed only where a wave doubles the cell. The softest mode there has 57% of its kinetic energy on Ge and 43% on Ni, and moves the atoms mostly along a.", "The spectrum has no gap wider than 6 cm⁻¹.", "The remaining notes are on the crystal's structure and ground state.", "Another structure of this formula, one from OQMD in space group Pmn2_1, lies 11 meV per atom below the crystal."]}, "run_times": {"this_property": ["r²SCAN single point (8 atoms, 1,024 k-points): 37 s on 4 vCPUs (Intel Xeon).", "r²SCAN single point, 88 runs: from 11 s (8 atoms, 1,024 k-points) to 4.2 min (32 atoms, 256 k-points) on 16 vCPUs, summing to 1.9 h.", "phonopy, phonon spectrum and thermal properties from given force constants (8 atoms): 1 s on 4 vCPUs (AMD EPYC).", "phonopy, phonon density of states from given force constants (8 atoms): 1 s on 4 vCPUs (AMD EPYC).", "phonopy, phonon dispersion from given force constants (8 atoms): 2 s on 4 vCPUs (AMD EPYC).", "Together these used 30 vCPU-hours."]}}